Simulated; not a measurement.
{"formula": "Sc2HfFe", "space_group": "Pnma", "property": "Bader charges", "method": {"name": "r²SCAN, with Bader's analysis of the density", "program": "our DFT code", "known_error": "In our tests on over 100 crystals, our DFT code's and VASP's mean charges of an element differed by 0.01 e in the median, and by about 0.3 e at most, in perchlorates, where our DFT code's match a calculation with all the electrons."}, "notes": ["A Bader charge is not an oxidation state: in a salt it's usually smaller, and in an alloy it also counts how the atoms share the space.", "Our own script averages the atoms' charges, and gives any maximum of the density on a bond between two like atoms of a non-metal or metalloid to those atoms.", "Electrons between the atoms, as in an electride, count as an atom's unless the density has a maximum there.", "The values leave out spin–orbit coupling.", "The remaining notes are on the crystal's structure and ground state.", "r²SCAN puts the magnetic metals Cr, Fe and Co too low in energy beside many of their compounds, so one that has been made can seem unstable, most of all where that element is among its competing phases.", "r²SCAN can give a metal moments that are too large, or that the real one lacks, and can choose the wrong order."], "values": {"mean_charges_e": {"Sc": 1.27, "Hf": -0.01, "Fe": -2.52}, "mean_basin_volumes_Å3": {"Sc": 13.3, "Hf": 26.4, "Fe": 27.9}}, "structure": {"cell": {"a": 6.534, "b": 8.432, "c": 5.866}, "sites": [["Sc", "8d", 0.1813, 0.0589, 0.176], ["Hf", "4c", 0.0408, 0.25, 0.6151], ["Fe", "4c", 0.3924, 0.25, 0.4764]], "relaxed_in": "r²SCAN", "starting_structure": "a guess, made by putting other elements into a known structure and scaling its cell"}, "ground_state": {"method": "r²SCAN", "program": "our DFT code", "energy_above_hull_meV_per_atom": 162, "magnetic_order": "antiferromagnetic"}, "run_times": {"this_property": ["Our DFT code, r²SCAN single point with Bader charges (16 atoms, 280 k-points, spin-polarised): 4.0 min on 16 vCPUs (Intel Xeon)."]}}